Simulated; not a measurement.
{"formula": "Hf3Zr3MnBi2", "space_group": "P-62m", "property": "plasma frequency and Fermi velocity", "method": {"name": "r²SCAN", "program": "The DFT code and BoltzTraP2 26.3.1", "known_error": "In our tests on 28 metals, its plasma frequencies missed the measured ones by 13% in the median and were mostly too high, most of all in the magnets Fe and FeSn, at 1.7 and 2.6 times the measured."}, "notes": ["BoltzTraP2 interpolated the bands from 624 irreducible k-points. The sums over the Fermi surface are at 300 K, without spin–orbit coupling. The plasma frequency is Drude's, unscreened. All electrons are taken to have one mean free path λ, which isn't calculated. Correlations that make electrons heavier are left out.", "These are the figures of the magnetic order that is given, and can change much with that order.", "The remaining notes are on the crystal's structure and ground state.", "r²SCAN can give a metal moments that are too large, or that the real one lacks, and can choose the wrong order."], "caution": "Some of these results are doubtful; see the notes after them.", "structure": {"cell": {"a": 7.791, "c": 3.806}, "sites": [["Hf", "3f", 0.2348, 0, 0], ["Zr", "3g", 0.6083, 0, 0.5], ["Mn", "1b", 0, 0, 0.5], ["Bi", "2c", "1/3", "2/3", 0]], "relaxed_in": "r²SCAN", "starting_structure": "a calculated one from the Open Quantum Materials Database"}, "values": {"plasma_frequency_eV": 1.98, "rms_fermi_velocity_1e5_m_per_s": 2.72, "resistivity_times_mean_free_path_1e-16_ohm_m2": 36.4, "lowest_plasma_frequency_eV": 0.85, "highest_plasma_frequency_eV": 3.21, "resistivity_times_mean_free_path_along_best_axis_1e-16_ohm_m2": 14.2, "resistivity_times_mean_free_path_along_worst_axis_1e-16_ohm_m2": 166}, "ground_state": {"method": "r²SCAN", "program": "dft", "energy_above_hull_meV_per_atom": 0, "magnetic_order": "antiferromagnetic"}, "notes_on_the_results": {"notes": ["The plasma frequency is 0.85 eV in the ab plane and 3.21 along c, with a root mean square of 1.98. On their own k-mesh, these sums have 0.45 states per eV and atom at the Fermi level.", "The resistivity times λ is 166 × 10⁻¹⁶ Ω m² in the ab plane and 14.2 along c, with a harmonic mean of 36.4.", "Its free electrons move almost only along one direction. Such a metal often opens a gap by a Peierls distortion, which needs a larger cell or less symmetry than the relaxation allows."]}, "run_times": {"this_property": ["r²SCAN single point with band energies, 8 runs (18 atoms, 312 k-points, spin-polarised): from 82 s (bands at 42 k-points) to 5.6 min (bands at 320 k-points) on 16 vCPUs (AMD EPYC), summing to 32 min.", "BoltzTraP2, band interpolation and Boltzmann transport, 4 runs (18 atoms): from 3 s (20 bands, 42 irreducible k-points) to 6 s (24 bands, 624 irreducible k-points) on 4 vCPUs (AMD EPYC), summing to 17 s.", "Together these used 8.5 vCPU-hours."]}}